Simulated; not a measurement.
{"formula": "HfIr4Zn2Ga", "space_group": "P4/mmm", "property": "Mössbauer parameters", "of": {"nucleus": "193Ir"}, "method": {"name": "r²SCAN", "program": "dft", "known_error": "These runs use's own PAW data, which differ from the ground state's."}, "notes": ["Spin–orbit coupling is left out, which can move the gradients at and beside Hf and Ir. In our tests it moved some heavy elements' by next to nothing, and Bi's in Bi₂Se₃ by over half."], "values": {"sites": {"Ir": {"isomer_shift_mm_per_s": -0.64, "quadrupole_splitting_mm_per_s": 0.51, "Vzz_1e21_V_per_m2": 3.25, "asymmetry": 0.29, "Vzz_axis": "along c"}}}, "structure": {"cell": {"a": 4.318, "c": 6.218}, "sites": [["Hf", "1a", 0, 0, 0], ["Ir", "4i", 0, 0.5, 0.2633], ["Zn", "1b", 0, 0, 0.5], ["Zn", "1c", 0.5, 0.5, 0], ["Ga", "1d", 0.5, 0.5, 0.5]], "relaxed_in": "r²SCAN", "starting_structure": "a calculated one from the Open Quantum Materials Database"}, "ground_state": {"method": "r²SCAN", "program": "dft", "energy_above_hull_meV_per_atom": 1, "magnetic_order": "none"}, "notes_on_the_results": {"notes": ["The parameters are for atoms at rest. Velocities are for the γ ray of 73 keV. The splitting has the sign of eQVzz, for the ground level's tabulated quadrupole moment Q of +751 mb (Stone, IAEA, INDC(NDS)-0833, 2021).", "At Ir, a coarser mesh of k-points changes the quadrupole splitting by 0.06 mm/s.", "By Löwdin's projections in the DFT code, Ir's d orbitals hold 8.23 electrons, and dxy + dx²−y² − (dxz + dyz)/2 − dz² is −0.02, with z along the axis of Vzz. These counts move charge from anions to cations, so they compare only between sites with like neighbours, and to about 0.03 electron. A positive imbalance makes Vzz more positive, but uneven p orbitals, which aren't counted, often outweigh it.", "The isomer shift is against Ir metal, from the density at the nucleus by a straight line that is fitted to the measured shifts of 7 sites. So few sites make the known error itself unsure, and five of them are complex ions, which we calculated in salts of our own choice."]}, "run_times": {"this_property": ["r²SCAN single point with electric field gradients (8 atoms, 3,388 k-points): 1.9 min on 4 vCPUs (Intel Xeon).", "r²SCAN single point with electric field gradients on a coarser k-mesh as a check (8 atoms, 1,620 k-points): 40 s on 4 vCPUs (Intel Xeon).", "r²SCAN single point (8 atoms, 720 k-points): 21 s on 4 vCPUs (AMD EPYC).", "Together these used 12 vCPU-minutes."]}}